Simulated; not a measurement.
{"formula": "PdAs2F8", "space_group": "C2/m", "property": "band gap under pressure", "method": {"name": "r²SCAN+rVV10, from cells of slightly less and more volume with the shape and atoms relaxed, at 0 K", "program": "dft", "known_error": "In our tests of r²SCAN on nine mostly stiff crystals without moments, the gap's dE/d ln V was on average 1.0 eV from the measured one and its dE/dP 7 meV per GPa, though a soft crystal's error per GPa can be many times that."}, "notes": ["Its molecules, chains or layers are only weakly bound to one another, so the modulus, and any slope per GPa, is rough."], "caution": "Some of these results are doubtful; see the notes after them.", "structure": {"cell": {"a": 11.231, "b": 6.665, "c": 5.179, "beta": 120.99}, "sites": [["Pd", "2a", 0, 0, 0], ["As", "4i", 0.3305, 0, 0.9339], ["F", "4i", 0.1642, 0, 0.6233], ["F", "4i", 0.4036, 0, 0.7044], ["F", "8j", 0.1516, 0.1974, 0.0901]], "relaxed_in": "r²SCAN+rVV10", "starting_structure": "a calculated one from the Alexandria database"}, "values": {"gap_slope_with_pressure_meV_per_GPa": -74.6, "gap_slope_with_log_volume_eV": 1.32, "least_direct_gap_slope_with_log_volume_eV": 1.32, "hydrostatic_bulk_modulus_GPa": 17.7}, "ground_state": {"method": "r²SCAN+rVV10", "program": "dft", "energy_above_hull_meV_per_atom": 132, "band_gap_eV": 0.95, "magnetic_order": "none"}, "notes_on_the_results": {"notes": ["With 2% less and more volume (steps of 0.02 in ln V), and the shape and atoms relaxed, the pressure changes by +0.39 and −0.32 GPa, which is a bulk modulus of 17.7 GPa. Each 1% of volume changes a by 0.29%, b by 0.05% and c by 0.74%, and the angles too.", "The r²SCAN+rVV10 gap changes by −27 meV when squeezed and by +26 meV when stretched, so dE/d ln V is 1.32 eV and dE/dP is −74.6 meV per GPa.", "The gap stays direct, so the least direct gap has nearly the same slope.", "Its elastic constants didn't settle whether the structure is mechanically stable, and these results are for it with its symmetry kept.", "The remaining notes are on the crystal's structure and ground state.", "The crystal's relaxation moved far from the starting structure.", "In our tests on compounds of Rh, Ir, Pd, Pt or Au with oxygen or a halogen, so narrow a gap in r²SCAN+rVV10 was typically 45 to 65% narrower than HSE06's, which may itself be too wide."]}, "run_times": {"this_property": ["r²SCAN+rVV10 relaxation in a fixed cell, 7 runs (11 atoms, 252 k-points): from 8 s (1 step) to 34 s (6 steps) on 16 vCPUs, summing to 2.0 min.", "r²SCAN+rVV10 single point with band energies, 3 runs (11 atoms, 144 k-points, bands at 72 k-points): 4 to 12 s each on 16 vCPUs, summing to 27 s.", "Together these used 40 vCPU-minutes."]}}